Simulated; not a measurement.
{"formula": "Ni4N", "space_group": "Pm-3m", "property": "surface energy and work function", "of": {"face": "(1 0 0)", "terminations": ["Ni2N, with 2 Ni at 1.85 Å beneath it as cut", "2 Ni, with Ni2N at 1.86 Å beneath it as cut"]}, "method": {"name": "r²SCAN on a slab", "program": "dft", "known_error": "In our r²SCAN tests on four faces of Fe and Ni, work functions were 0.25 to 1.0 eV too low, and Fe's mean surface energy matched measurement; other magnets' are untested."}, "notes": ["Those differ slightly, which adds to the error of any difference between the runs, and can by itself fail a check.", "The slab was started in the crystal's magnetic order, and no other was tried at the face.", "The surface stress is rough: in our test on one face of a metal, it went from 0.8 to 1.9 N/m with the mesh and the thickness.", "The moments are sizes, for each element's outermost atoms, however deep those lie. Each is within a sphere whose radius is about 0.4 of its atom's shortest bond, so a change in that bond at the face changes the value by that alone.", "The cut breaks 58.6 Ni–Ni (2.63 Å) and 7.3 Ni–N (1.85 Å) bonds per nm², for the two new faces together.", "The slab's two sides differ, so its energy and stress are their means, and any pair of numbers is in the order of the terminations.", "The slab is bare and stoichiometric. A learned potential (PET-OMat) chose its cut and starting positions, from which r²SCAN relaxed it, with its middle held. A reconstruction may have been missed, and no other thickness was tried.", "The remaining notes are on the crystal's structure and ground state.", "r²SCAN can give a metal moments that are too large, or that the real one lacks, and can choose the wrong order."], "caution": "Some of these results are doubtful; see the notes after them.", "structure": {"cell": {"a": 3.699}, "sites": [["Ni", "1a", 0, 0, 0], ["Ni", "3c", 0, 0.5, 0.5], ["N", "1b", 0.5, 0.5, 0.5]], "relaxed_in": "r²SCAN", "starting_structure": "a calculated one from the Alexandria database", "slab": {"atoms": 20, "thickness_A": 14.8, "surface_cell": {"a": 3.69, "b": 3.69, "gamma": 90.0}}}, "values": {"mean_surface_energy_J_per_m2": 1.71, "work_function_eV": [5.04, 4.51], "mean_tensile_surface_stress_averaged_over_directions_N_per_m": 3.1, "outer_atoms_move_out_from_slab_middle_A": [{"N": 0.07, "Ni": -0.12}, {"Ni": -0.07}], "moment_within_spheres_of_topmost_atoms_μB": [{"Ni": 0.71}, {"Ni": {"least": 0.54, "greatest": 1.12}}], "their_moment_within_spheres_in_the_crystal_μB": [{"Ni": 0.26}, {"Ni": {"least": 0.01, "greatest": 1}}]}, "ground_state": {"method": "r²SCAN", "program": "dft", "energy_above_hull_meV_per_atom": 90, "magnetic_order": "ferrimagnetic", "kind_of_order_is_decided_in_this_method": false}, "notes_on_the_results": {"notes": ["The final run leaves forces of up to 0.26 eV/Å, so the slab isn't fully relaxed.", "The final run lies 0.05 J/m² above the end of the relaxation, so it may be in another state of its spins or orbitals, in which the atoms weren't relaxed.", "Another cut of this face gives 1.7 J/m², as the mean of its two sides.", "The remaining notes are on the crystal's structure and ground state.", "Learned potentials relaxed some other structures of this formula and put them higher, and DFT didn't calculate them, so one may still be lower.", "The magnetic order is undecided, since the runs disagree on how the lowest states rank.", "In its magnetic order, a distortion strains the crystal by up to 0.3% and shifts atoms by up to 0.02 Å, which is averaged out in the structure that is given."]}, "run_times": {"this_property": ["The learned potential PET-OMat, first guess at the structure, which DFT may not use (10 atoms): 8 s on 4 vCPUs (AMD EPYC).", "The learned potential PET-OMat, screening and relaxations of candidate slabs, 3 runs (at most 96 atoms): from 40 s (1 face) to 3.3 min (7 faces) on 16 vCPUs (AMD EPYC), summing to 5.1 min.", "r²SCAN relaxation in a fixed cell, 4 runs (spin-polarised, cell with vacuum): from 46 s (20 atoms, 100 k-points, 5 steps) to 5.8 min (50 atoms, 28 k-points, 13 steps) on 16 vCPUs (AMD EPYC), summing to 11 min.", "r²SCAN relaxation in a fixed cell (20 atoms, 100 k-points, spin-polarised, cell with vacuum, 5 steps): 2.9 min on 4 vCPUs (Intel Xeon 6975P-C).", "r²SCAN single point, with its SCF unconverged (20 atoms, 225 k-points, spin-polarised, cell with vacuum): 32 min on 4 vCPUs (Intel Xeon 6975P-C).", "r²SCAN single point, 2 runs (spin-polarised): 7.4 min (10 atoms, 2,046 k-points) and 22 min (20 atoms, 225 k-points, cell with vacuum) on 16 vCPUs.", "r²SCAN single point, 2 runs (spin-polarised): 96 s (10 atoms, 2,025 k-points) and 3.6 min (20 atoms, 225 k-points, cell with vacuum) on 4 vCPUs (Intel Xeon).", "r²SCAN single point, 3 runs (spin-polarised): from 53 s (10 atoms, 2,200 k-points) to 5.3 min (40 atoms, 88 k-points, cell with vacuum) on 16 vCPUs, summing to 9.0 min.", "r²SCAN single point (50 atoms, 66 k-points, spin-polarised, cell with vacuum): 11 s on one H100 GPU.", "r²SCAN relaxation in a fixed cell (50 atoms, 28 k-points, spin-polarised, cell with vacuum, 7 steps): 11 min on 16 vCPUs (AMD EPYC).", "r²SCAN single point (50 atoms, 66 k-points, spin-polarised, cell with vacuum): 12 min on 16 vCPUs (AMD EPYC).", "Together these used 23 vCPU-hours and 11 s of an H100.", "These runs were for 6 cuts of its faces together."]}}